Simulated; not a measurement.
{"formula": "LiSr3SbO6", "space_group": "R-3c", "property": "lattice thermal conductivity", "of": {"temperature_K": 300}, "method": {"name": "the phonons' Boltzmann equation with three-phonon, four-phonon and isotope scattering, and wave-like tunnelling between branches, on forces from r²SCAN", "program": "The DFT code, phono3py 4.13 and FourPhonon 1.3, with our own scripts for the force constants", "known_error": "In our tests near 300 K, some in PBEsol, crystals that were too anharmonic for this method or had imaginary modes came out at 0.3 to 4 times the measured value."}, "notes": ["The crystal is taken as perfectly ordered, and any mixing of its elements on one kind of site, as in a solid solution, would usually lower the conductivity, and greatly if their masses differ widely.", "Wavevectors q are in the reciprocal axes of the conventional cell.", "The values leave out spin–orbit coupling.", "The remaining notes are on the crystal's structure and ground state.", "The gap in r²SCAN is typically 20 to 30% too narrow, by our tests."], "caution": "Some of these results are doubtful; see the notes after them.", "structure": {"cell": {"a": 9.785, "c": 11.204}, "sites": [["Li", "6a", 0, 0, 0.25], ["Sr", "18e", 0.3517, 0, 0.25], ["Sb", "6b", 0, 0, 0], ["O", "36f", 0.0236, 0.1757, 0.3953]], "relaxed_in": "r²SCAN", "starting_structure": "a calculated one from the Materials Project"}, "values": {"conductivity_W_per_m_K": null}, "ground_state": {"method": "r²SCAN", "program": "dft", "energy_above_hull_meV_per_atom": 0, "magnetic_order": "none"}, "notes_on_the_results": {"notes": ["The conductivity isn't settled, since at 300 K the calculated widths of its phonons are on average 8.2% of their frequencies, and we trust this perturbation theory only up to 8%. Without four-phonon scattering, whose calculated rates are unsure once they are so high, the mean width would be 3.2%. The fitted force constants give no imaginary phonon.", "The solution itself came to 1.97 W/(m K), as a mean over directions. That and the figures below may be far off, and count as no values. In our tests, crystals that were too anharmonic mostly came out at 0.4 to 0.9 times their measured conductivities, but CuI at 4 times. The force constants were fitted to the forces in 64 randomly displaced supercells, with Born charges found by perturbation theory with r²SCAN.", "By direction, the solution came to 1.68 W/(m K) in the plane of a and b, and 2.55 along c.", "The heat capacity is 2.43 MJ/(m³ K). In displacements as large as classical thermal motion's, the cubic forces are 16% of the harmonic ones. The strongest bonds set that figure, which says little of a loosely held atom. Over all the modes, most of which carry little heat, the phonons' widths are on average 8.2% of their frequencies, and would be 3.2% without four-phonon scattering. Four-phonon collisions make 32% of the scattering of those that carry the heat.", "Half of the heat is carried by phonons below 54 cm⁻¹, and nine tenths below 382, in a spectrum that reaches 680 and whose widest gap runs from 458 to 512. Half is carried by free paths of over 13 nm, in modes that hold 0.59% of the heat capacity. Half is carried by phonons that are faster than 2.9 km/s, and half by those that live longer than 3.7 ps. These medians follow whichever modes still carry the heat, so more scattering can raise them.", "By frequency, in steps of 100 cm⁻¹ from zero, the shares of the heat are 73, 8, 6, 4, 1 and 6%, with 2% above 600. By branch, counted from the lowest at each wavevector, the first 6 carry 18, 33, 20, 1, 1 and 0%, and the other 60 together 26%.", "These are the 8 modes with the largest shares of the heat on this mesh of 375 wavevectors, each with its number of equivalent wavevectors, its frequency, speed and lifetime, and their joint share: branch 3 at q = (1/5, 0, 0), ×6, 46 cm⁻¹, 5.7 km/s, 6.6 ps, 6.5%; branch 2 at q = (1/5, 0, 0), ×6, 26 cm⁻¹, 3.2 km/s, 16 ps, 5.0%; branch 2 at q = (1/5, 0, 1/5), ×6, 35 cm⁻¹, 3.6 km/s, 16 ps, 4.9%; branch 2 at q = (0, 1/5, 1/5), ×6, 34 cm⁻¹, 3.5 km/s, 14 ps, 4.1%; branch 1 at q = (1/5, 0, 0), ×6, 22 cm⁻¹, 2.8 km/s, 14 ps, 3.2%; branch 3 at q = (0, 1/5, 1/5), ×6, 55 cm⁻¹, 5.3 km/s, 4.0 ps, 2.8%; branch 1 at q = (1/5, 0, 1/5), ×6, 32 cm⁻¹, 3.2 km/s, 9.8 ps, 2.5%; branch 2 at q = (0, 0, 1/5), ×2, 17 cm⁻¹, 2.9 km/s, 34 ps, 2.2%. The modes nearest Γ also stand for the longer waves that the mesh misses, so their shares, and those of the lowest frequencies, depend on the mesh. The four-phonon rates are sampled at random, so the lifetime and share of a mode that is scattered mostly that way can be far off.", "It would be 47% higher without four-phonon scattering, the same with one isotope of each element, and the same by relaxation times. Tunnelling between modes gives 29% of it, or 0.57 W/(m K), which is left out of the shares of the heat above. Our own correction for the longest sound waves, which phono3py's mesh samples poorly, gives 11% of the conductivity. In grains of 100 nm, whose walls scatter every phonon, it is 1.71 W/(m K), or 87% as much. That includes 0.57 W/(m K) of tunnelling, which was calculated again with the walls' scattering added to the modes' widths. Of the heat in those grains, tunnelling aside, half is carried below 65 cm⁻¹ and nine tenths below 437, and the lowest three branches carry 66%. With tunnelling, the conductivity within such a grain is 1.45 W/(m K) along a, 1.45 along b and 2.25 along c. Tunnelling isn't calculated again for the mean values without four-phonon scattering and with one isotope of each element, but is held at 0.57 W/(m K).", "By the fitted force constants, the lowest optical mode at Γ is 101 cm⁻¹, with 45% of its kinetic energy on Sr, 29% on O and 27% on Li; and the lowest mode of the waves that double the cell, at q = (0, 1/2, 1), is 57 cm⁻¹, with 49% of its kinetic energy on Sr and 48% on O. A mode can be low because its atoms are heavy, so these shares needn't show which atom is held most loosely.", "At 300 K its phonons are strongly damped. Heat then also shifts their frequencies, which is left out, and can change the value by a third or more.", "A separate calculation of its harmonic spectrum, by frozen waves, found no imaginary mode at its own wavevectors."]}, "run_times": {"this_property": ["Drawing of randomly displaced supercells: 2 s on 4 vCPUs (Intel Xeon).", "r²SCAN single point, 56 runs: from 9 s (88 atoms, 4 k-points) to 28 s (110 atoms, 2×2×2 k-mesh) on 16 vCPUs (AMD EPYC), summing to 13 min.", "r²SCAN single point, 12 runs (66 atoms, 4 k-points): 15 to 26 s each on 4 vCPUs (AMD EPYC), summing to 4.4 min.", "r²SCAN DFPT permittivity and Born charges with their ground state (22 atoms, 32 k-points, further k-points of its own for the field's response): 13 s on 16 vCPUs (AMD EPYC).", "phono3py and FourPhonon, phonon Boltzmann transport with three-phonon scattering and randomly sampled four-phonon processes, after a fit of force constants to given forces (22 atoms, 375 three-phonon q-points): 4.1 min on 16 vCPUs (AMD EPYC).", "Together these used 4.9 vCPU-hours."]}}